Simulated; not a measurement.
{"formula": "LaSiBO5", "space_group": "P3_1", "property": "piezoelectric response", "method": {"name": "r²SCAN, from the Berry phases and stresses of strained cells, the Born charges and the vibrations at Γ, at 0 K", "program": "dft", "known_error": "In our tests of r²SCAN on three crystals like wurtzite, d₃₃ was 2 to 20% from the measured one, and a soft crystal's coefficients, or those whose electrons' and atoms' parts largely cancel, can be much further off."}, "notes": ["The coefficients are the independent ones of one domain, in Voigt's notation, with x along a and y in the plane of a and b. e is for a held strain, and d for a free crystal. Both change sign in the inverted crystal.", "The remaining notes are on the crystal's structure and ground state.", "The gap in r²SCAN is typically 20 to 30% too narrow, by our tests."], "values": {"largest_longitudinal_e_C_per_m2": 0.37, "largest_longitudinal_d_pC_per_N": 3.6, "largest_shear_d_pC_per_N": 6.2, "size_of_hydrostatic_d_pC_per_N": 2.0, "largest_longitudinal_g_mV_m_per_N": 33.5, "largest_thickness_coupling_k2_percent": 0.6, "largest_shear_thickness_coupling_k2_percent": 2.1, "largest_clamped_film_e31f_C_per_m2": 0.6, "largest_harvesting_figure_GPa": 3.5, "e_C_per_m2": {"e11": 0.26, "e14": 0.05, "e15": 0.07, "e22": 0.0, "e31": 0.4, "e33": -0.31}, "d_pC_per_N": {"d11": 1.8, "d14": 1.0, "d15": 1.2, "d22": 0.0, "d31": 2.8, "d33": -3.6}, "elastic_constants_GPa": {"C11": 225, "C12": 78.9, "C13": 123, "C33": 275, "C44": 70.1, "C14": -3.9, "C15": -2.6}}, "structure": {"cell": {"a": 6.89, "c": 6.738}, "sites": [["La", "3a", -0.0008, 0.4094, 0], ["Si", "3a", 0.4155, 0.002, 0.1683], ["B", "3a", 0.0122, 0.8989, 0.979], ["O", "3a", 0.0524, 0.0011, 0.7851], ["O", "3a", 0.1348, 0.6068, 0.6611], ["O", "3a", 0.1532, 0.3465, 0.361], ["O", "3a", 0.3324, 0.1414, 0.3136], ["O", "3a", 0.5458, 0.3987, 0.6716]], "relaxed_in": "r²SCAN", "starting_structure": "a calculated one from the Materials Project"}, "ground_state": {"method": "r²SCAN", "program": "dft", "energy_above_hull_meV_per_atom": 0, "magnetic_order": "none"}, "notes_on_the_results": {"notes": ["The longitudinal e is largest in size along (x, y, z) = (0.94, 0.00, 0.34), at +0.37 C/m². Of that, −0.21 comes from the electrons with the atoms held, and +0.58 from the atoms' shifts, to which the vibration at 178 cm⁻¹ (54% O and 37% La, by kinetic energy) gives +0.33.", "A plate's most nearly longitudinal thickness vibration has a coupling k² of up to 0.6%, with the plate's normal along (x, y, z) = (0.96, 0.00, 0.30). Along it, the static permittivity with the cell held is 10.6, and the stiffness against stretching is 229 GPa. A shear thickness vibration's k² is up to 2.1%, with the normal along (x, y, z) = (−0.29, 0.59, 0.76). Its motion is along (x, y, z) = (−0.53, 0.61, −0.59), with an e of 0.36 C/m² in size and a stiffness at zero field of 62.0 GPa. The static permittivity along that normal is 11.2.", "In a film that its substrate holds in the plane, the transverse coefficient e₃₁,f, which is the charge on its faces for a stretch in the plane, is up to 0.60 C/m² in size, with the film's normal along (x, y, z) = (−0.36, 0.00, 0.93). With that normal, e₃₁,f is +0.60 C/m² for a stretch along (x, y, z) = (−0.03, 1.00, −0.01), against +0.30 for one across that. Of the +0.60, −0.16 comes from the electrons with the atoms held, and +0.76 from the atoms' shifts, to which the vibration at 77 cm⁻¹ (60% La and 36% O, by kinetic energy) gives +0.42. The harvesting figure e₃₁,f²/ε is up to 3.5 GPa, with the normal along (x, y, z) = (−0.38, 0.00, 0.92), where the film's relative permittivity is 11.7.", "In size, the largest longitudinal d is 3.6 pC/N, along c. The largest voltage coefficient g of a plate with electrodes on its faces, which is d over the free crystal's permittivity, both along its normal, is 33.5 mV m/N, along c. The largest shear coefficient of any cut is 6.2 pC/N in size, with the field along (x, y, z) = (0.60, 0.00, 0.80), and the shear in a plane that contains the field. The hydrostatic coefficient, which is the polarisation that an equal pressure on all sides gives, is 2.0 pC/N in size. For a field along the polar axis, in whichever sense gives the larger result, the least of the three principal strain coefficients is −2.8 pC/N."]}, "run_times": {"this_property": ["r²SCAN DFPT Γ-point phonons, permittivity and Born charges with their ground state (24 atoms, 4×4×4 k-mesh, further k-points of its own for the field's response): 89 s on 16 vCPUs (Intel Xeon).", "r²SCAN single point with Berry-phase polarisation (24 atoms, 4×4×4 k-mesh): 23 s on 4 vCPUs (Intel Xeon).", "r²SCAN single point with Berry-phase polarisation, 4 runs (24 atoms, 4×4×4 k-mesh): 7 to 22 s each on 16 vCPUs, summing to 58 s.", "Together these used 41 vCPU-minutes."]}}